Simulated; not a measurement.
{"formula": "BN", "space_group": "P6_3/mmc", "property": "point defect", "of": {"defect": "F on N's site"}, "method": {"name": "HSE06 supercell at one k-point, with the atoms relaxed from where r²SCAN+rVV10 left them after a search in PBEsol, and corrected for its size", "program": "VASP 6.6.1, with our DFT code for the band gap and the permittivities, and pydefect 0.10.1 for the correction", "known_error": "This sort of defect wasn't checked systematically, but donors' levels deeper than 0.1 eV were 0.3 eV from measured ones on average, and anion vacancies' 0.5 eV; those tests had no relaxation in the hybrid. This method failed a later check on impurities of many sorts, though it would have passed without the cases in Ge. It missed 11 of 52 measured levels, and we allowed at most a fifth. With each missed one put at a band edge, it was off by 17% of the gap on average, and a guess of mid-gap by 24%. That leaves out 54 more, which it hadn't settled or hadn't been run for. Of the 33 in hosts other than Ge it missed 2, and was off by 9%, against that guess's 24%."}, "notes": ["Charges from +2 to −2 were calculated, in a supercell of 96 atoms whose images lie 9.9 Å apart. There, at one mean-value k-point, away from Γ, VASP relaxed 14 defect structures with PBEsol, and then, with r²SCAN+rVV10, the best at each charge that the defect held. A relaxation stops, often at its first step in the second functional, once it is predicted to gain under 4 meV more in the first or 8 meV in the second, and that gain is counted. One that runs out of steps may have up to 50 meV left. The size correction (after Kumagai and Oba) uses a static permittivity of 3.2 to 6.3 by axis.", "Only the nearest neighbours are listed, so longer bonds may be left out.", "The remaining notes are on the crystal's structure and ground state.", "The gap in r²SCAN+rVV10 is typically 20 to 30% too narrow, by our tests."], "caution": "Some of these results are doubtful; see the notes after them.", "values": {"stable_charges": null, "transition_levels": null}, "structure": {"cell": {"a": 2.501, "c": 6.526}, "sites": [["B", "2c", "1/3", "2/3", 0.25], ["N", "2d", "1/3", "2/3", 0.75]], "relaxed_in": "r²SCAN+rVV10", "starting_structure": "a measured one from the Crystallography Open Database"}, "ground_state": {"method": "r²SCAN+rVV10", "program": "our DFT code", "energy_above_hull_meV_per_atom": 0, "magnetic_order": "none"}, "notes_on_the_results": {"notes": ["The defect's levels aren't settled, since at a charge of −2 the whole cell rearranged. Started from the same rearrangement, the perfect supercell gains nothing that matters in PBEsol, so the rearrangement is the defect's own, and reaches too far for this cell. The study goes on without counting those runs of the defect, so none of the numbers below is settled. That leaves no calculated state at a charge of −2, though one there may be stable. It may lie far lower, so any formation energy below may be far too high, and any charge beyond those that were calculated is a guess.", "VASP then relaxed the perfect cell and five of the defect's structures in HSE06, on the same lattice but without dispersion forces. The perfect cell's atoms hardly moved. The valence-band top is the perfect cell's highest level, moved by r²SCAN's step from its k-point to the true top, and the gap of 5.5 eV is HSE06's by our DFT code.", "As the Fermi level rises through the gap, the defect's charge goes from +2 to 0, then −1. (+2/0) lies 1.84 eV above the valence-band top and 3.68 eV below the conduction-band bottom. It takes more than one electron at once (negative U), and there the charge +1 lies 0.31 eV higher. (0/−1) lies 5.07 eV above the valence-band top and 0.45 eV below the conduction-band bottom.", "Counting from the valence-band top, the study from r²SCAN+rVV10's energies, in the same gap, has (+2/0) at 1.79 eV; (0/−1) at 4.97 eV.", "At a charge of +2, it has 3 B at 1.63 to 1.70 Å, where N had 3 B at 1.44 Å. At a charge of 0, it has 1 B at 1.36 Å, where N had 3 B at 1.44 Å (of which 2 B are now 2.40 Å away), and lies 1.4 Å off the site. At a charge of −1, with one unpaired electron and 54% of the atoms' spin on two B, it has 1 B at 1.35 Å, where N had 3 B at 1.44 Å (of which 2 B are now 2.50 Å away), and lies 1.7 Å off the site.", "The defect's own relaxation in HSE06 gained 0.01 eV at +2, 0.02 eV at +1, 0.02 eV at 0 and 0.02 eV at −1.", "At a charge of +2 the defect can capture an electron from the conduction-band bottom, which frees 3.37 eV. Its luminescence isn't settled, since its levels aren't, so these numbers are only for information. The atoms then move, by 4.4 amu^½ Å in mass-weighted distance, and give 1.63 eV to phonons, so the emission peaks at 1.74 eV. Of that relaxation, 0.15 eV is the correction for the cell's size, mostly for the ions' polarisation beyond it. The motion and its forces are only those within the cell. By the forces that set off that motion, the phonons' mean energy is 30 meV, and so the Huang–Rhys factor is 55. That makes the band 0.52 eV wide at half its height in the cold, and 0.72 eV at 300 K. The two states' parabolas cross 0.46 eV up, which is the classical barrier to capture without light. Any error in HSE06's gap passes into these energies. This capture is at the level (+2/+1), 2.15 eV above the valence-band top and 3.37 eV below the conduction-band bottom. That isn't among the levels above, since the state at a charge of +1 misses being stable by 0.31 eV where it comes nearest. In that state, with one unpaired electron and 68% of the atoms' spin on one B, it has 2 B at 1.53 Å, where N had 3 B at 1.44 Å (of which 1 B is now 2.23 Å away), and lies 0.7 Å off the site.", "At a charge of −2 at least one starting structure didn't settle, or rearranged the whole cell, and is left out.", "These further numbers aren't settled. A state at a charge of −2 isn't counted, since the whole cell rearranged before the hybrid's own relaxation. If it is counted, then by HSE06's own states, at +2, +1, 0, −1 and −2, (0/−2) lies 0.58 eV below the conduction-band bottom.", "No functional gave this defect settled charges or levels, so there are none to compare."]}, "run_times": {"this_property": ["Our DFT code, r²SCAN single point, 2 runs (4 atoms): 3 s (324 k-points) and 7 s (1,350 k-points) on 4 vCPUs.", "Our DFT code, r²SCAN single point with band energies, 4 runs (4 atoms): from 2 s (720 k-points, bands at 4 k-points) to 4 s (324 k-points, bands at 140 k-points) on 4 vCPUs, summing to 12 s.", "Our DFT code, HSE06 single point with band energies (4 atoms, 192 k-points, bands at 6 k-points): 12 s on 16 vCPUs (AMD EPYC).", "Our DFT code, r²SCAN DFPT Γ-point phonons, permittivity and Born charges with their ground state (4 atoms, 324 k-points, further k-points of its own for the field's response): 8 s on 4 vCPUs (Intel Xeon 6975P-C).", "pydefect, finite-size charge corrections, 21 runs: 2 to 3 s each on 4 vCPUs, summing to 47 s.", "Its runs, timed or not, include those on the perfect crystal, and the semilocal search for the defect's structures."]}}